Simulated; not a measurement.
{"formula": "K3Bi3SnTe8", "space_group": "R-3m", "property": "Mössbauer parameters", "of": {"nucleus": "119Sn"}, "method": {"name": "r²SCAN+rVV10", "program": "dft", "known_error": "In our tests its isomer shifts missed 27 measured ones by 0.12 mm/s on average, and its splittings were typically a quarter off, and too large for tin(II)."}, "notes": ["The parameters are for atoms at rest. Velocities are for the γ ray of 23.87 keV. The splitting has the sign of eQVzz, for the excited level's tabulated quadrupole moment Q of −132 mb (Stone, IAEA, INDC(NDS)-0833, 2021).", "The isomer shift is against CaSnO₃ or SnO₂, from the density at the nucleus by a straight line that is fitted to the measured shifts of 27 sites. How well it ranks similar crystals hasn't been tested.", "Spin–orbit coupling is left out, which can move the gradients at and beside Bi, Sn and Te. In our tests it moved some heavy elements' by next to nothing, and Bi's in Bi₂Se₃ by over half.", "The remaining notes are on the crystal's structure and ground state.", "Without spin–orbit coupling, the gap in r²SCAN+rVV10 of a compound of Pb, Bi or Po can be far wider than the real one, as it is in PbTe and Bi₂Te₃."], "values": {"sites": {"Sn": {"isomer_shift_mm_per_s": 1.67, "quadrupole_splitting_mm_per_s": -0.02, "Vzz_1e21_V_per_m2": 0.186, "asymmetry": 0, "Vzz_axis": "along c"}}}, "structure": {"cell": {"a": 8.845, "c": 25.201}, "sites": [["K", "9d", 0.5, 0, 0.5], ["Bi", "9e", 0.5, 0, 0], ["Sn", "3a", 0, 0, 0], ["Te", "6c", 0, 0, 0.2614], ["Te", "18h", 0.1585, 0.8415, 0.0688]], "relaxed_in": "r²SCAN+rVV10", "starting_structure": "a calculated one from the Alexandria database"}, "ground_state": {"method": "r²SCAN+rVV10", "program": "dft", "energy_above_hull_meV_per_atom": 39, "magnetic_order": "none"}, "notes_on_the_results": {"notes": ["By Löwdin's projections, Sn's valence shell holds 1.39 s and 2.25 p electrons, of which the p orbital along the axis of Vzz holds 0.75 electrons, and the two across it 0.75 each on average. These counts move charge from anions to cations, so they compare only between sites with like neighbours, and to about 0.03 electron. In our tests an imbalance of under 0.2 electron followed the gradient poorly. In a few test crystals an s electron was worth about +3.6 mm/s of shift, and a p electron −0.4."]}, "run_times": {"this_property": ["r²SCAN+rVV10 single point with electric field gradients (15 atoms, 108 k-points): 19 s on 16 vCPUs (Intel Xeon).", "r²SCAN+rVV10 single point (15 atoms, 108 k-points): 35 s on 16 vCPUs (Intel Xeon).", "Together these used 14 vCPU-minutes."]}}